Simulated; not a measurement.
{"formula": "CdGaON", "space_group": "Pca2_1", "property": "point defect", "of": {"defect": "F on O's site"}, "method": {"name": "r²SCAN supercell at one k-point, searched from several starting structures in PBEsol, corrected for its size, and set against HSE06's band edges", "program": "VASP 6.6.1, with our DFT code for the band edges and the permittivity, and pydefect 0.10.1 for the correction"}, "notes": ["Charges from +1 to −1 were calculated, in a supercell of 64 atoms whose images lie 10.5 Å apart. There, at one mean-value k-point, away from Γ, VASP relaxed eleven defect structures with PBEsol, and then, with r²SCAN, the best at each charge that the defect held. A relaxation stops, often at its first step in the second functional, once it is predicted to gain under 4 meV more in the first or 8 meV in the second, and that gain is counted. One that runs out of steps may have up to 50 meV left. The size correction (after Kumagai and Oba) uses a static permittivity of 10.1 to 12.8 by axis.", "Only the nearest neighbours are listed, so longer bonds may be left out.", "The remaining notes are on the crystal's structure and ground state.", "The gap of an oxide of Zn, Cd, In or tetravalent Sn in r²SCAN is often half the real one."], "caution": "Some of these results are doubtful; see the notes after them.", "values": {"host_band_gap_eV": 1.65, "stable_charges": [1, 0], "transition_levels": [{"charges": "+1/0", "above_valence_band_eV": 1.63, "below_conduction_band_eV": 0.02, "kind": "shallow donor"}], "formation_energy_with_fermi_level_at_valence_band_top_eV": {"+1": -1.27, "0": 0.36}, "formation_energy_with_fermi_level_in_mid_gap_eV": -0.45, "growth_for_these_energies": {"chemical_potentials_from_elements_at_0_K_eV": {"F": -3.74, "O": -2.61}, "in_equilibrium_with": ["the phases into which the crystal would decompose, in its place", "elemental Cd", "solid GaN from the Materials Project", "solid Ga₂O₃ from the Materials Project", "solid CdF₂ from the Materials Project"]}}, "structure": {"cell": {"a": 5.803, "b": 6.92, "c": 5.347}, "sites": [["Cd", "4a", 0.0711, 0.1448, 0], ["Ga", "4a", 0.0909, 0.6051, 0.0097], ["O", "4a", 0.0479, 0.1516, 0.4268], ["N", "4a", 0.1042, 0.5937, 0.3694]], "relaxed_in": "r²SCAN", "starting_structure": "a calculated one from the Open Quantum Materials Database"}, "ground_state": {"method": "r²SCAN", "program": "our DFT code", "energy_above_hull_meV_per_atom": 51, "magnetic_order": "none"}, "notes_on_the_results": {"notes": ["Aligned by the mean electrostatic potential, HSE06's valence-band top lies 0.55 eV below r²SCAN's, and its conduction-band bottom 0.23 eV above r²SCAN's, whose gap is 0.87 eV with the supercell's settings. Unless it is said below, a deep level stays put while those edges move, so its depth changes by that edge's shift.", "The level (+1/0) is shallow: no deeper state of its electron was found by a search that began in PBEsol, and a hydrogen-like model with a calculated band mass of 0.16 free-electron masses binds it by roughly 0.017 eV.", "At a charge of +1, it has 1 Ga at 2.04 Å and 3 Cd at 2.37 to 2.47 Å, where O had 1 Ga at 1.92 Å and 3 Cd at 2.20 to 2.29 Å.", "By these energies the crystal can't form from N₂ and O₂ at 1000 K and 1 bar (−1.03 eV for N and −1.10 eV for O), so, of the growths that its competing phases allow, the one that needs the least of those gases is taken, whether or not it is the best. These energies put the crystal 48 meV per atom above its competing phases of other formulas, so it is taken as level with them, which narrows the chemical potentials' range or fixes them.", "At a charge of −1 the extra electrons spread widely from each of the search's usual starting structures that settled in PBEsol, whose conduction band lies too low. So four distorted starting structures were relaxed again at a k-point where that band lies 0.99 eV higher. The lowest structure that kept those electrons localised was relaxed in r²SCAN at the usual k-point, and kept them there too.", "With the Fermi level at the valence-band top, the formation energy is 3.73 eV at a charge of −1. By these runs that charge is never stable, and in a larger cell the defect may not keep it.", "With the Fermi level less than 1.27 eV above the valence-band top its energy is below zero, so it would form until it had pushed the Fermi level back."], "on_the_method": {"known_error": "Twenty donors' levels were 0.15 eV from measured ones on average, but the seven deeper than 0.1 eV were 0.4 off and the worst 1.4; formation energies were 0.5 eV off for Schottky and Frenkel pairs, nearly all in halides, and a like calculation of neutral oxygen vacancies was 0.8 eV off."}}, "run_times": {"this_property": ["Our DFT code, r²SCAN single point (16 atoms, 48 k-points): 13 s on 4 vCPUs (Intel Xeon 6975P-C).", "Our DFT code, HSE06 single point (16 atoms, 90 k-points): 99 s on 16 vCPUs (AMD EPYC).", "Our DFT code, r²SCAN single point with band energies (16 atoms, 108 k-points, bands at 4 k-points): 3 s on one H100 GPU.", "Our DFT code, r²SCAN DFPT Γ-point phonons, permittivity and Born charges with their ground state (16 atoms, 120 k-points, 1,188-point k-mesh for the density and further k-points of its own for the field's response): 8.2 min on 16 vCPUs (AMD EPYC).", "pydefect, finite-size charge corrections, 11 runs: 2 to 3 s each on 4 vCPUs, summing to 30 s.", "Its runs, timed or not, include those on the perfect crystal, and any on an element, but not those behind its hull of competing phases."]}}